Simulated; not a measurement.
{"property": "adsorption energy", "adsorbate": "NF3", "adsorbate_name": "nitrogen trifluoride", "adsorbate_formula": "F3N", "surface": "bare W(110)", "series": ["Adsorption of fluorinating gases on bare W(110), changing the gas", "Adsorption of the compounds MF3 on bare W(110), changing the central atom M", "Adsorption of NF3 on the close-packed faces of bare metals, changing the metal", "Adsorption of NF3 on the metals, nitrides and oxides that meet in selective deposition, changing the surface"], "definition": "The energy of the slab with one adsorbate, less those of the relaxed clean slab and the free adsorbate, so that a negative one means binding. It has no zero-point, thermal or spin–orbit term.", "method": "Plane-wave PAW DFT, with a dipole correction and Gaussian smearing of 0.2 eV, extrapolated to none. r²SCAN+rVV10 relaxed the slabs at a cutoff of 570 eV with a Γ-centred 3×3 mesh. rev-vdW-DF2 and vdW-DF2 each relaxed the lowest structure and its references again, with no search of its own (so a looser form may be lower in it) and with the slab scaled to its own lattice, at 510 eV (570 for vdW-DF2). The free adsorbate is in a box, at Γ with 0.01 eV of smearing. The DFT code's cutoffs are the middle of a smooth edge, and its single points have its search for lower electronic states. The slab's runs have no spin.", "slab": "The slab was cut from the bulk crystal, with 4 atomic layers. The lowest 2 are held at the bulk's places. Its cell has 64 W, and one adsorbate on one side, which is 0.88 per nm².", "search": "The learned potential PET-MAD with D3 and another learned potential proposed poses from 208 starts and 48 further moves. DFT took a few steps in 13 trials, and went on to relax 5. The search was for the whole molecule, and didn't look for its reactions, whose products may lie much lower. Starts were put in contact, so a barrier may lie between the gas and a structure here.", "known_errors": "Against 16 measured energies of NH₃ and small organic molecules on Cu, Ag, Au and Pt, r²SCAN+rVV10 failed our check. It missed them by 0.22 eV on average (31% of their mean), always binding too strongly, and changes between like cases by 0.22 eV (42%). The other methods' errors in the energies were 11% in rev-vdW-DF2, 34% in vdW-DF2 and 55% in RPBE (4 cases). None of those adsorbates had F. Against the RPA on its own structures, on Cu, Ru, Mo and TiN, r²SCAN+rVV10 bound molecules more strongly by 0.42 eV on average (44%, in 38 cases), and atoms and radicals by 0.45 eV (12%, in 17). rev-vdW-DF2 did so by 21% and 13%. In 70 random cases, two searches that were at least as thorough as this one differed by over 0.05 eV in five (by up to 1.2 eV, or about 50%), and in a sixth only one of them found a minimum with the molecule whole. So a lower structure is missed in a few per cent or more. In 25 cases, 1.3 to 2 times the area moved the energy by 0.02 eV on average (1%), and 0.19 at most. On ten metallic faces two more held layers moved CO's and O's energies by 0.06 eV on average (2%), and by 0.13 at most.", "adsorption_energy_eV": {"r²SCAN+rVV10": -0.52, "rev-vdW-DF2": null, "vdW-DF2": null}, "why_null": {"rev-vdW-DF2": "It didn't keep this form in that functional. It is split into FN (bonded to the surface's W) and 2 × F (bonded to the surface's W). Within the adsorbate 2 F–N bonds opened.", "vdW-DF2": "It didn't keep this form in that functional. It is split into FN (bonded to the surface's W) and 2 × F (bonded to the surface's W). Within the adsorbate 2 F–N bonds opened."}, "lower_product_from_another_start": {"about": "So in r²SCAN+rVV10 the whole adsorbate is at best metastable. The barrier to this wasn't calculated and may be high, and other products may lie lower.", "binding": "It is split into N (bonded to the surface's W) and 3 × F (bonded to the surface's W). Within the adsorbate 3 F–N bonds opened.", "energy_from_the_same_zero_eV": {"r²SCAN+rVV10": -12.46, "rev-vdW-DF2": -11.55, "vdW-DF2": -11.78}}, "log10_of_the_desorption_rate_per_s": {"about": "Only an estimate, which takes the binding energy for the barrier. Its prefactor of 1e16 per second is assumed, and could be off by two or three powers of ten. Each 0.1 eV of error in the energy is about another, and r²SCAN+rVV10 mostly binds too strongly, so the true rate is probably higher. A reaction may come first.", "150 °C": {"r²SCAN+rVV10": 10}, "300 °C": {"r²SCAN+rVV10": 11}}, "in_r²SCAN+rVV10": {"geometry": {"about": "A bond here is a distance within 0.4 Å of the sum of two covalent radii, or 0.3 Å with H.", "binding": "Its N is bonded to 1 W of the surface.", "bonds_to_the_surface": {"adsorbate N (which had bonds to 3 F) to surface W": {"ang": [2.31], "bond_index_ICOBI": [0.32]}}, "height_of_its_lowest_N_over_the_outermost_W_ang": 2.38, "its_most_changed_bonds_free_and_adsorbed_ang": {"F–N": [[1.381, 1.397], [1.381, 1.393], [1.381, 1.386]]}, "angles_free_and_adsorbed_deg": {"at its bonded N": [[101.6, 101.6, 101.6], [100.5, 100.8, 100.9]]}, "largest_move_in_the_slab_but_for_H_ang": {"W": 0.07}, "shortest_distance_to_its_periodic_images_ang": 8.84}, "parts_of_the_energy_eV": {"straining_the_slab": 0.05, "straining_the_adsorbate": 0.01, "joining_the_two_in_those_shapes": -0.58}, "rVV10's_term_within_the_whole_eV": -0.26, "bader_charges_e": {"net_on_the_adsorbate's_atoms": -0.18, "at_its_closest_bonds_before_and_after": {"adsorbate N (which had bonds to 3 F)": [0.88, 0.69], "surface W": [-0.06, 0.11]}}, "dipole_of_the_free_adsorbate_debye": 0.22, "work_function_clean_and_covered_eV": [4.99, 4.77], "d_band_centre_of_the_clean_site_from_the_fermi_level_eV": {"W": 0.0}, "vibrations": {"about": "Harmonic and unscaled. The slab is fixed. Modes against the surface are rough, and those under 100 cm⁻¹ aren't listed.", "free_per_cm": [1048, 856, 853, 647, 484, 484], "adsorbed_per_cm": [792, 699, 674, 641, 478, 474, 206, 197, 117], "change_of_zero_point_energy_on_adsorption_eV": 0.0}, "other_relaxed_structures": [{"binding": "No atom of it is within bonding distance of the surface, and it has no ordinary hydrogen bond.", "energy_from_the_same_zero_eV": -0.22}], "structure": {"about": "In Å, from the slab's nearest atom, with z along the outward normal.", "cell_ang": [[10.951, 0.0, 0.0], [-3.65, 10.325, 0.0], [0.0, 0.0, 24.0]], "adsorbate": ["N -0.03 0.07 2.31", "F 1.13 -0.34 2.97", "F -0.23 1.32 2.89", "F -0.99 -0.69 2.96"], "nearest_atoms_of_the_slab": ["W 0.00 0.00 0.00", "W -0.92 2.60 -0.08", "W 2.75 0.00 -0.08", "W -2.76 0.00 -0.08", "W -1.83 -2.59 -0.08", "W 0.91 -2.59 -0.08", "W 1.83 2.59 -0.08", "W 3.65 -2.58 -0.07", "W -3.65 2.58 -0.07", "W 0.91 1.29 -2.24"]}}, "orbital_levels_from_the_vacuum_eV": {"about": "An empty level within 1.2 eV of the vacuum is left out.", "r²SCAN+rVV10": {"free_adsorbate": {"highest_filled": -9.03}}}, "runs_below": "They are those on the slab with its adsorbate, and any that ran out of memory. The references' had like inputs, and are left out with their warnings. The first steps were stopped after six on purpose, which the DFT code can call a failure.", "run_times": ["relaxations with a learned potential, and not DFT (68 atoms): 17 s on one shared H100.", "search for poses with the learned potential PET-MAD-S 1.6.0 and D3 (68 atoms): 764 s on 16 vCPUs (AMD EPYC).", "r²SCAN+rVV10 first steps from several poses in the DFT code, 4 runs (68 atoms): 618 to 2,127 s each on 8 vCPUs (AMD EPYC, Intel Xeon).", "r²SCAN+rVV10 relaxation, 4 runs (68 atoms): 148 to 928 s each on 8 vCPUs (AMD EPYC).", "r²SCAN+rVV10 forces at displaced structures, for vibrations, in the DFT code (68 atoms): 3,023 s on 8 vCPUs (AMD EPYC).", "r²SCAN+rVV10 single point, 3 runs (68 atoms): 382 to 767 s each on 8 vCPUs (AMD EPYC).", "rev-vdW-DF2 relaxation, 2 runs (68 atoms): 190 to 1,452 s each on 8 vCPUs (AMD EPYC).", "rev-vdW-DF2 single point, 2 runs (68 atoms): 99 to 138 s each on 8 vCPUs (AMD EPYC).", "vdW-DF2 relaxation, 2 runs (68 atoms): 466 to 1,067 s each on 8 vCPUs (AMD EPYC).", "vdW-DF2 single point, 2 runs (68 atoms): 132 to 142 s each on 8 vCPUs (AMD EPYC)."]}